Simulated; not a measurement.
{"formula": "YCuO2", "space_group": "P6_3/mmc", "property": "point defect", "of": {"defect": "interstitial H"}, "method": {"name": "r²SCAN supercell at one k-point, searched from several starting structures in PBEsol, corrected for its size, and set against HSE06's band edges", "program": "VASP 6.6.1, with our DFT code for the band edges and the permittivity, and pydefect 0.10.1 for the correction", "known_error": "Hydrogen's levels were 0.07 eV from measured ones on average in eight semiconductors, though in wide gaps it came out deep where a shallow state is also seen; formation energies were 0.5 eV off for Schottky and Frenkel pairs, nearly all in halides, and a like calculation of neutral oxygen vacancies was 0.8 eV off."}, "notes": ["Charges from +1 to −1 were calculated, in a supercell of 72 atoms whose images lie 10.6 Å apart. There, at one mean-value k-point, away from Γ, VASP relaxed eleven defect structures with PBEsol, and then, with r²SCAN, the best at each charge that the defect held. A relaxation stops, often at its first step in the second functional, once it is predicted to gain under 4 meV more in the first or 8 meV in the second, and that gain is counted. One that runs out of steps may have up to 50 meV left. The size correction (after Kumagai and Oba) uses a static permittivity of 7.7 to 11.6 by axis.", "Only its likeliest places were calculated, so a lower one may have been missed. Only the nearest neighbours are listed, so longer bonds may be left out. HSE06 often makes so wide a gap too narrow, by a few tenths of an eV or, in the widest, by over 2 eV, so levels may lie further from one edge or both than is given, and one just inside the true gap may be missed. The edges' error also passes into the formation energies of charged states, and of those with a shallow or localised carrier.", "The remaining notes are on the crystal's structure and ground state.", "r²SCAN binds monovalent Cu in oxides too weakly against divalent Cu and the metal, by about 0.1 eV for each Cu atom in our test against measurement. So it makes Cu₂O unstable against CuO and Cu, though the real one is stable.", "r²SCAN puts Cu's and Ag's filled d levels too high, so such a compound's gap is typically 0.8 to 1.5 eV too narrow, and can close."], "values": {"host_band_gap_eV": 3.95, "stable_charges": [1, 0, -1], "transition_levels": [{"charges": "+1/0", "above_valence_band_eV": 1.3, "below_conduction_band_eV": 2.64}, {"charges": "0/-1", "above_valence_band_eV": 2.2, "below_conduction_band_eV": 1.75}], "formation_energy_with_fermi_level_at_valence_band_top_eV": {"+1": 0.4, "0": 1.71, "-1": 3.9}, "formation_energy_with_fermi_level_in_mid_gap_eV": 1.71, "growth_for_these_energies": {"favours_the_defect": "most", "chemical_potentials_from_elements_at_0_K_eV": {"H": -1.01}, "in_equilibrium_with": ["the phases into which the crystal would decompose, in its place", "elemental Cu", "solid YO(OH) from the Materials Project"]}, "unpaired_electrons": {"+1": 0, "0": 1, "-1": 0}, "capture_of_a_carrier": {"charge_before": -1, "captures": "hole", "zero_phonon_line_eV": 2.2, "relaxation_energy_eV": 0.53, "mean_phonon_energy_meV": 58, "huang_rhys_factor": 9.1, "classical_barrier_to_nonradiative_capture_eV": 1.33, "emission_peak_if_radiative_eV": 1.67, "emission_width_at_300_K_eV": 0.46}}, "structure": {"cell": {"a": 3.533, "c": 11.329}, "sites": [["Y", "2a", 0, 0, 0], ["Cu", "2c", "1/3", "2/3", 0.25], ["O", "4f", "1/3", "2/3", 0.0904]], "relaxed_in": "r²SCAN", "starting_structure": "a calculated one from the Materials Project"}, "ground_state": {"method": "r²SCAN", "program": "our DFT code", "energy_above_hull_meV_per_atom": 20, "magnetic_order": "none"}, "notes_on_the_results": {"notes": ["Aligned by the mean electrostatic potential, HSE06's valence-band top lies 0.72 eV below r²SCAN's, and its conduction-band bottom 0.22 eV above r²SCAN's, whose gap is 3.00 eV with the supercell's settings. Unless it is said below, a deep level stays put while those edges move, so its depth changes by that edge's shift.", "At a charge of +1, it has 1 O at 1.00 Å. At a charge of 0, with one unpaired electron and 69% of the atoms' spin on three Cu, it has 3 Cu at 1.77 Å. At a charge of −1, it has 3 Cu at 1.75 to 1.79 Å and 1 Y at 2.57 Å.", "These energies put the crystal 20 meV per atom above its competing phases of other formulas, which is within the functional's error, so it is taken as level with them, which narrows the chemical potentials' range or fixes them. From H₂ gas at 1000 K and 1 bar, whatever else that would form, H⁺ costs 0.10 eV with the Fermi level at the valence-band top.", "At a charge of −1 the defect can capture a hole from the valence-band top, which frees 2.20 eV. The atoms then move, by 2.3 amu^½ Å in mass-weighted distance, and give 0.53 eV to phonons, so the emission peaks at 1.67 eV. Of that relaxation, 0.22 eV is the correction for the cell's size, mostly for the ions' polarisation beyond it. The motion and its forces are only those within the cell. By the forces that set off that motion, the phonons' mean energy is 58 meV, and so the Huang–Rhys factor is 9.1. That makes the band 0.41 eV wide at half its height in the cold, and 0.46 eV at 300 K. The two states' parabolas cross 1.3 eV up, which is the classical barrier to capture without light. Any error in HSE06's gap passes into these energies. Stiff modes rule the phonons' mean energy, so the Huang–Rhys factor is a lower bound. The hole is taken from its band's edge, though by this method it first traps itself in this crystal, by 0.19 eV, which would lower the zero-phonon line by as much. In our tests in GaN, this method's emission peaks were 0.15 to 0.9 eV too low.", "H₂ and O₂ are taken as no richer than at 1000 K and 1 bar, and all else is at 0 K. Steam and hydrogen's other gaseous compounds are counted only as solids at 0 K, so in a crystal that hydrogen reduces easily the true formation energy is higher. With the Fermi level less than 0.04 eV below the conduction-band bottom its energy is below zero, so it would form until it had pushed the Fermi level back."]}, "run_times": {"this_property": ["Our DFT code, r²SCAN single point (8 atoms, 98 k-points): 5 s on 4 vCPUs (Intel Xeon 6975P-C).", "Our DFT code, HSE06 single point with band energies (8 atoms, 98 k-points, bands at 2 k-points): 18 s on 16 vCPUs (AMD EPYC).", "Our DFT code, r²SCAN single point with band energies (8 atoms, 192 k-points, bands at 4 k-points): 6 s on 4 vCPUs (AMD EPYC).", "Our DFT code, r²SCAN DFPT Γ-point phonons, permittivity and Born charges with their ground state (8 atoms, 98 k-points, further k-points of its own for the field's response): 65 s on 4 vCPUs (Intel Xeon Platinum 8259CL).", "pydefect, finite-size charge corrections, 12 runs: 2 to 3 s each on 4 vCPUs (AMD EPYC), summing to 29 s.", "Its runs, timed or not, include those on the perfect crystal, and any on an element, but not those behind its hull of competing phases."]}}